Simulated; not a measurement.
{"formula": "Sr2GeO4", "space_group": "P2_1/c", "property": "Seebeck coefficient against doping and temperature", "of": {"carriers": "electrons"}, "method": {"name": "Boltzmann equation at a constant relaxation time, on r²SCAN's bands with spin–orbit coupling", "program": "The DFT code and BoltzTraP2 26.3.1", "known_error": "In our only tests with gaps over 1 eV in r²SCAN, on three oxides and TiCoSb, whose gaps reach 2.2 eV, it fell short of all 14 measured coefficients, typically by a third. Our checks add no k-points between the lines that a note describes, so a value can occasionally be off by several times what they show, above all where many bands cross near an edge, as in a supercell."}, "notes": ["Each mass is that of one parabolic band with as many electrons and the same conductivity or Seebeck coefficient.", "The values without an axis are for grains of all orientations side by side. In so low a symmetry the axes are the conductivity's principal ones, which are found anew at each doping and temperature.", "While one sign of carrier conducts, the coefficient depends on how the relaxation time changes with energy, and not on its length. The second set of values has scattering in proportion to the density of states, which in doped crystals missed measurements by more, nearly always falling short, and sometimes had the wrong sign.", "The highest power factor is sought among the dopings of 10¹⁷ to 10²¹ per cm³ that give the coefficient the carriers' own sign, and leave the Fermi level within 0.5 eV of the gap.", "Doping only moves the Fermi level in the static crystal's bands, which is crude at 10²¹ per cm³. Phonon drag and polarons are left out, and whether the crystal can be so doped or so heated isn't calculated.", "The remaining notes are on the crystal's structure and ground state.", "The gap in r²SCAN is typically 20 to 30% too narrow, by our tests."], "caution": "Some of these results are doubtful; see the notes after them.", "values": {"net_doping_per_cm3": [1e+18, 1e+19, 1e+20, 1e+21], "seebeck_coefficient_microvolt_per_K": {"300 K": [-378, -190, -57, null], "600 K": [-469, -274, -107, null], "900 K": [-522, -326, -147, null]}, "seebeck_coefficient_with_scattering_by_density_of_states_microvolt_per_K": {"300 K": [-334, -150, -35, null], "600 K": [-421, -228, -71, null], "900 K": [-472, -276, -103, null]}, "seebeck_coefficient_by_axis_microvolt_per_K": {"best conducting": {"300 K": [-378, -190, -57, null], "600 K": [-469, -274, -107, null], "900 K": [-523, -326, -147, null]}, "second": {"300 K": [-379, -190, -57, null], "600 K": [-469, -274, -107, null], "900 K": [-522, -326, -147, null]}, "third": {"300 K": [-378, -190, -57, null], "600 K": [-469, -274, -107, null], "900 K": [-522, -326, -146, null]}}, "conductivity_over_relaxation_time_1e18_per_ohm_m_s": {"300 K": [0.068, 0.67, 6.3, null], "600 K": [0.065, 0.65, 6.2, null], "900 K": [0.063, 0.63, 6.0, null]}, "conductivity_over_relaxation_time_by_axis_1e18_per_ohm_m_s": {"best conducting": {"300 K": [0.07, 0.7, 6.6, null], "600 K": [0.068, 0.68, 6.5, null], "900 K": [0.066, 0.65, 6.3, null]}, "second": {"300 K": [0.067, 0.67, 6.3, null], "600 K": [0.065, 0.65, 6.2, null], "900 K": [0.063, 0.62, 6.0, null]}, "third": {"300 K": [0.065, 0.65, 6.1, null], "600 K": [0.063, 0.63, 6.0, null], "900 K": [0.061, 0.61, 5.8, null]}}, "fermi_level_above_the_conduction_band_bottom_eV": {"300 K": [-0.05, 0.02, 0.18, null], "600 K": [-0.15, -0.02, 0.17, null], "900 K": [-0.28, -0.09, 0.15, null]}, "conductivity_mass_in_electron_masses": {"300 K": [0.42, 0.42, 0.45, null], "600 K": [0.43, 0.43, 0.46, null], "900 K": [0.45, 0.45, 0.47, null]}, "seebeck_mass_in_electron_masses": {"300 K": [0.41, 0.41, 0.42, null], "600 K": [0.41, 0.41, 0.42, null], "900 K": [0.42, 0.42, 0.42, null]}, "highest_power_factor_over_relaxation_time_1e10_W_per_m_K2_s": {"300 K": null, "600 K": 7.3, "900 K": 13}, "doping_at_that_power_factor_per_cm3": {"300 K": null, "600 K": 6e+19, "900 K": 1e+20}, "seebeck_coefficient_at_that_power_factor_microvolt_per_K": {"300 K": null, "600 K": -135, "900 K": -134}, "gap_of_these_bands_eV": 4.5}, "structure": {"cell": {"a": 5.843, "b": 7.218, "c": 11.095, "beta": 116.92}, "sites": [["Sr", "4e", 0.0193, 0.0028, 0.3002], ["Sr", "4e", 0.2994, 0.6535, 0.571], ["Ge", "4e", 0.347, 0.217, 0.5821], ["O", "4e", 0.1437, 0.1693, 0.1379], ["O", "4e", 0.2653, 0.1709, 0.9253], ["O", "4e", 0.2754, 0.5176, 0.061], ["O", "4e", 0.3268, 0.7472, 0.3081]], "relaxed_in": "r²SCAN", "starting_structure": "a calculated one from the Materials Project"}, "ground_state": {"method": "r²SCAN", "program": "dft", "energy_above_hull_meV_per_atom": 0, "magnetic_order": "none"}, "notes_on_the_results": {"notes": ["The bands have a gap of 4.50 eV, against a gap of 4.50 eV without spin–orbit coupling.", "Within 0.3 eV of their bottom, the conduction bands have minima at Γ (one valley).", "The sums count the calculated bands' states within 1.2 eV of the band edges, with BoltzTraP2's limit on the Fermi function's argument (fd._FD_XMAX) set to 60. For the second set, our script finds the mean squared velocity at each energy in bins of 0.005 meV, on up to eight randomly shifted k-meshes.", "BoltzTraP2 interpolated the bands from 330 k-points that symmetry leaves distinct, and misses further points near the edges by about 1 meV. The crystal's lattice planes lie up to 9.9 Å apart, so each k-point near a band edge was put on a line of 12 across the zone, at right angles to those planes. As a check, the sums were repeated with lines of half as many, and with a Fourier series that is smoother from one line to the next, each time with other random shifts. That changes the given tables of Seebeck coefficients and conductivities by 5% or less, with a coefficient's size taken as at least 86 μV/K and at most 500. Any that it changes by over 5%, or doesn't give, is null, as is an axis's coefficient wherever its conductivity is. So is any mass or power factor that rests on one, or itself changes by over 10%, or whose best doping isn't settled.", "A null Seebeck coefficient at one doping is where the Fermi level would lie over 0.5 eV beyond the gap, which wasn't calculated."]}, "run_times": {"this_property": ["r²SCAN+SOC single point with band energies, 5 runs (28 atoms, 24 k-points): from 39 s (bands at 32 k-points) to 3.9 min (bands at 110 k-points) on 16 vCPUs, summing to 10 min.", "BoltzTraP2, band interpolation and Boltzmann transport, 3 runs (28 atoms, 24 bands): from 19 s to 49 s (both of those: 330 irreducible k-points) on 4 vCPUs (AMD EPYC), summing to 1.8 min.", "BoltzTraP2, band interpolation and search for valleys (28 atoms, 24 bands, 116 irreducible k-points): 2 s on 4 vCPUs (Intel Xeon).", "Together these used 2.8 vCPU-hours."]}}